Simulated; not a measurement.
{"formula": "K2ReF6", "space_group": "P-3m1", "property": "relaxed structure and formation energy", "method": {"name": "r²SCAN", "program": "our DFT code", "known_error": "On oxides and halides in our tests, it missed measured formation enthalpies by 0.07 eV per atom and volumes by 1% on average. Its competing phases and elements may have used one too. Put on one zero, their energies agreed within 0.13 meV per atom in nine of ten, but about one magnetic run in fifty ended in another state."}, "notes": ["A learned potential took the relaxation's first steps, and DFT finished it. No distortion of lower symmetry was looked for, except any that an order of spins or orbitals brings, so the crystal may be unstable against one.", "The values with spin–orbit coupling rest on a further run, with no atom moved and the spins started along c. All the others leave it out.", "The hull is built from a list of measured and predicted phases of these elements, in the same method. Most of those were relaxed by a learned potential and then loosely by DFT, which in a few left the potential's cell as it was.", "In our tests the cohesive energies of 22 transition metals missed by 0.4 eV per atom on average, and a compound carries its elements' errors in proportion.", "The formation energy is relative to bcc K, hcp Re and F₂ molecules.", "Its gap is called direct or indirect in the zone of the magnetic cell, which is twice as large as the crystal's primitive cell and folds its bands.", "With spin–orbit coupling a gap in r²SCAN is usually too narrow, so it needn't be nearer the real one than the gap without.", "The magnetic orders were compared without spin–orbit coupling, which is strong on Re, and can change which is lowest.", "r²SCAN can choose the wrong magnetic order, or give one to a crystal that really has none."], "caution": "Some of these results are doubtful; see the notes after them.", "structure": {"cell": {"a": 5.851, "c": 4.523}, "sites": [["K", "2d", "1/3", "2/3", 0.2909], ["Re", "1a", 0, 0, 0], ["F", "6i", 0.164, 0.836, 0.7699]], "relaxed_in": "r²SCAN", "before_relaxation": {"source": "a measured one from the Crystallography Open Database", "space_group": "P-3m1", "cell": {"a": 5.879, "c": 4.611}, "sites": [["K", "2d", "1/3", "2/3", 0.3007], ["Re", "1a", 0, 0, 0], ["F", "6i", 0.1617, 0.8383, 0.7724]]}}, "values": {"formation_energy_eV_per_atom": -2.774, "energy_above_hull_meV_per_atom": 0, "cohesive_energy_eV_per_atom": 4.39, "band_gap_eV": 2.63, "gap_is_direct": false, "least_direct_gap_eV": 2.67, "density_g_per_cm3": 4.69, "volume_Å3_per_atom": 14.9, "magnetic_order": "antiferromagnetic", "kind_of_order_is_decided_in_this_method": true, "net_moment_μB_per_formula_unit": 0.0, "formation_energy_with_spin_orbit_eV_per_atom": -2.768, "band_gap_with_spin_orbit_eV": 2.31, "dimensions_of_bonding": 3, "is_polar": false, "nearest_neighbours_Å": {"Re–F": 1.96, "K–F": 2.76}, "neighbours": {"K": "12 F (3 at 2.76, 3 at 2.91 and 6 at 2.94 Å) [KF₁₂ anticuboctahedron]", "Re": "6 F at 1.96 Å [ReF₆ octahedron, angles 86 to 94°]", "F": "1 Re at 1.96 Å and 4 K (1 at 2.76, 1 at 2.91 and 2 at 2.94 Å)"}, "shortest_distances_of_other_pairs_Å": {"K–Re": 3.63, "K–K": 3.87}, "lowest_mixture_of_other_formulas": [{"formula": "K2ReF7", "space_group": "P2_1/c", "share_of_atoms": 0.889, "formation_energy_eV_per_atom": -2.771, "structure_is_by_analogy": true}, {"formula": "KF", "space_group": "Fm-3m", "share_of_atoms": 0.089, "formation_energy_eV_per_atom": -2.929, "structure_is_from": "the Materials Project"}, {"formula": "Re", "share_of_atoms": 0.022}], "energy_above_that_mixture_meV_per_atom": -51}, "measured": ["Measured at an unlisted temperature: a = 5.879 Å and c = 4.611 Å (Clark and Russell, Acta Crystallographica B 34, 894, 1978; COD 2106284). The relaxed volume is 2.8% smaller. In the measured cell, the relaxed fractional coordinates put every atom within 0.05 Å of its measured place.", "The measured highest Raman-active phonon that isn't an LO mode is 624 cm⁻¹, at room temperature, by Raman spectroscopy, on a single crystal (Louis-Jean et al., Acta Crystallographica Section E: Crystallographic Communications, 2018).", "Measured: volume 15.34 Å³/atom (diffraction)."], "notes_on_the_results": {"notes": ["Only estimates put some other structures of this formula higher, so one may still be lower. They rest partly on stored DFT results in our DFT code's r²SCAN+rVV10 and VASP's r²SCAN, shifted by a fit to the scale of our DFT code's r²SCAN, and partly on a structure that a learned potential relaxed, and DFT didn't. The nearest are in space groups P6_3mc, P4_2/mnm and Fm-3m, and are estimated to lie about 20, 20 and 30 meV per atom higher.", "The relaxed crystal is itself among the listed phases, one from the Materials Project, and the Materials Project or the COD lists a sample in its space group.", "Without a U, the gap in r²SCAN of a compound with moments on an open d shell can be several times too narrow."]}, "run_times": {"relaxation_and_ground_state": ["Our DFT code, r²SCAN single point, 9 runs: from 4 s (9 atoms, 80 k-points, spin-polarised) to 11 s (9 atoms, 384 k-points, spin-polarised) on 4 vCPUs (AMD EPYC), summing to 64 s.", "Our DFT code, r²SCAN single point (18 atoms, 192 k-points, spin-polarised): 15 s on 16 vCPUs (AMD EPYC).", "Our DFT code, r²SCAN relaxation (9 atoms, 80 k-points, spin-polarised, 6 steps): 8 s on 4 vCPUs (AMD EPYC).", "Our DFT code, r²SCAN single point with band energies, 2 runs (18 atoms, 192 k-points, spin-polarised): 15 s (bands at 43 k-points) and 21 s (bands at 88 k-points) on 16 vCPUs (AMD EPYC).", "Our DFT code, r²SCAN+SOC single point with band energies, 2 runs (18 atoms, 24 k-points): 39 s (bands at 11 k-points) and 5.6 min (with a search for the band edges over many further k-points) on 16 vCPUs (AMD EPYC).", "Together these used 2.0 vCPU-hours."]}}